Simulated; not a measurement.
{"material": "Cu(111) on SiO₂(110) (rutile structure)", "family": "metal films on oxides and halides", "design": {"metal": "Cu(111)", "substrate": "r-SiO2(110)"}, "interface": "Cu(111) on SiO₂(110) (rutile structure)", "metal_structure": "fcc", "model": "A clean film on a clean face, at 0 K. It is strained to a common cell with at least six of its atoms to a layer, and never to a smaller one or a multiple of that, even where the two lattices match, so it usually meets the face at many different sites. The work of adhesion is the work to part them, or twice the metal's surface energy if that is less. The contact angle follows from it by the Young–Dupré equation.", "method": "r²SCAN+rVV10 with PAW at 450 eV, in the DFT code. The learned potential PET-MAD searched for the face's reconstruction and the film's placing, and DFT relaxed the lowest that it found, with the ceramic's lower half held and the film's outer layers rigid. There is no dipole correction. The ceramic's surface energy is the mean for slabs of six and of seven layers, which give 1.68 and 1.69 J/m², by r²SCAN+rVV10, with its own PAW datasets and a smooth cutoff centred on 540 eV. Those two had every atom free, 0.05 eV of smearing and a dipole correction. Each material's crystal, the ceramic's surface energy, the metal's and an insulator's band edges were calculated once beforehand, and aren't among this design's timed runs. The crystals and edges are from the DFT code, and a surface energy whose method isn't given above is from the DFT code.", "check_against_measurements": {"summary": "The work of adhesion was compared with published wetting, mostly read at second hand (Harding 1970, Ogino 1973, Li 1992, Gladkikh 2015, and others). Nearly all is of liquid drops, whose works were divided by 0.78, the median ratio of the liquids' measured tensions to the calculated surface energies. On 46 pairs, changes were 0.73 J/m² off, against 0.84 for predicting none, but changes of substrate alone were no better than predicting none, and Fe, Co and Ni on silica came out about 1 J/m² too low. So the least change is supported only for a change of metal. A single contact angle, fitted to all pairs, does better, at 0.60. Pairs that reacted in the laboratory were left out, though some are allowed here, such as Ti on MgO. The angle was not scored, and the height and the barrier are unchecked. Three pairs that were found later, on Y₂O₃ and BaTiO₃, were missed by 0.4 to 0.6 J/m², and leave those figures nearly as they are. Only 16 of the listed crystals were compared, so the rest are unchecked, as are films of Sb, Bi and compounds.", "properties": {"work of adhesion": {"bar": "missed, with an error in a change of 0.73 J/m² where at most 0.45 was allowed, and 73% of signs right where 80% were needed", "least_change_taken_as_resolved": "0.8 J/m²"}}, "failed": {"a work of adhesion's change between two substrates": "an error in a change of 0.68 J/m², against a bar of 0.45 and 0.60 for predicting no change"}}, "caution": "Some of these results are doubtful; see the notes after them.", "work_of_adhesion_J_per_m2": 0.74, "work_to_part_J_per_m2": 0.74, "work_to_part_before_sides_relax_J_per_m2": 1.09, "work_to_part_by_PET_MAD_J_per_m2": 0.51, "given_back_as_sides_relax_J_per_m2": {"film": 0.04, "ceramic": 0.3}, "contact_angle_degrees": 127, "metal_surface_energy_J_per_m2": 1.85, "ceramic_surface_energy_mean_of_both_faces_J_per_m2": 1.68, "first_layer_above_highest_ceramic_atom_angstrom": 1.99, "first_layer_to_nearest_ceramic_atom": {"Cu–O": {"least_angstrom": 2.11, "mean_angstrom": 2.67, "film_atoms": 12, "film_atoms_near_the_least": 4, "near_means_within_angstrom": 0.35}, "Cu–Si": {"least_angstrom": 3.12, "mean_angstrom": 3.31, "film_atoms": 12, "film_atoms_near_the_least": 11, "near_means_within_angstrom": 0.35}}, "in_the_top_angstrom_of_a_cell_of_the_bare_face": "1 O and 1 Si", "area_angstrom2": 63.0, "film_principal_strains": [-0.0089, -0.0349], "angle_as_laid_between_film_shortest_in_plane_bond_and_face_shortest_repeat_degrees": 23.9, "k_mesh": [4, 3, 1], "electron_barrier_with_HSE06_edges_eV": 3.11, "ceramic_HSE06_gap_on_its_mesh_eV": 7.74, "barrier_range_over_the_middle_atoms_eV": 2.5, "barrier_definition": "The bulk's HSE06 conduction edge, lined up on the electrostatic potential at the slab's middle atoms, less the slab's r²SCAN+rVV10 Fermi level. The range is the span of those atoms' line-ups. That span is between single sites of a thin, relaxed slab, and isn't the mean's error. In 173 test designs the innermost atoms alone moved the mean by at most about 0.25 eV.", "bulk_HSE06_and_r2SCAN_edges_seconds_on_16_CPUs": 4, "crystals": ["SiO₂ is indexed in P42/mnm, with a = 4.175 Å, c = 2.668 Å, as DFT relaxed it. It started from the Crystallography Open Database's entry 9005796, which PET-MAD relaxed first."], "structure_relaxed_by_PET_MAD": {"cell_angstrom": [[-5.905, 2.668, 0.0], [-5.905, -8.004, 0.0], [0.0, 0.0, 27.643]], "elements": ["O", "O", "O", "O", "Si", "Si", "Si", "Si", "O", "O", "O", "O", "O", "O", "O", "O", "Si", "Si", "Si", "Si", "O", "O", "O", "O", "O", "O", "O", "O", "Si", "Si", "Si", "Si", "O", "O", "O", "O", "O", "O", "O", "O", "Si", "Si", "Si", "Si", "O", "O", "O", "O", "O", "O", "O", "O", "Si", "Si", "Si", "Si", "O", "O", "O", "O", "O", "O", "O", "O", "Si", "Si", "Si", "Si", "O", "O", "O", "O", "Cu", "Cu", "Cu", "Cu", "Cu", "Cu", "Cu", "Cu", "Cu", "Cu", "Cu", "Cu", "Cu", "Cu", "Cu", "Cu", "Cu", "Cu", "Cu", "Cu", "Cu", "Cu", "Cu", "Cu", "Cu", "Cu", "Cu", "Cu", "Cu", "Cu", "Cu", "Cu", "Cu", "Cu", "Cu", "Cu", "Cu", "Cu", "Cu", "Cu", "Cu", "Cu", "Cu", "Cu", "Cu", "Cu", "Cu", "Cu"], "positions_angstrom": [[-8.857, -5.339, 5.5], [-8.857, -2.671, 5.5], [-2.952, -0.003, 5.5], [-2.952, -2.671, 5.5], [-8.857, -4.005, 6.499], [-8.857, -1.337, 6.499], [-2.952, 1.331, 6.499], [-2.952, -1.337, 6.499], [-10.72, -4.004, 6.539], [-4.816, -4.004, 6.539], [-4.816, 1.332, 6.539], [-4.816, -1.336, 6.539], [-6.993, -4.004, 6.538], [-6.993, -1.336, 6.538], [-6.993, -6.672, 6.538], [-1.088, -1.336, 6.538], [-5.904, -5.338, 6.781], [-5.904, -2.67, 6.781], [-5.904, 2.666, 6.781], [-5.904, -0.002, 6.781], [-8.857, -5.337, 7.809], [-8.857, -2.669, 7.809], [-2.952, -0.001, 7.809], [-2.952, -2.669, 7.809], [-5.905, -5.336, 8.478], [-5.905, -2.668, 8.478], [-5.905, 2.667, 8.478], [-5.905, -0.001, 8.478], [-5.905, -4.002, 9.617], [-5.905, -1.334, 9.617], [-5.905, -6.67, 9.617], [-5.905, 1.334, 9.617], [-7.711, -4.002, 9.617], [-7.711, -1.334, 9.617], [-7.711, -6.67, 9.617], [-1.806, -1.334, 9.617], [-10.004, -4.002, 9.617], [-4.099, -4.002, 9.617], [-4.099, 1.334, 9.617], [-4.099, -1.334, 9.617], [-8.857, -5.336, 9.617], [-8.857, -2.668, 9.617], [-2.952, -0.0, 9.617], [-2.952, -2.668, 9.617], [-5.903, -5.335, 10.783], [-5.906, -2.668, 10.783], [-5.906, 2.668, 10.777], [-5.908, -0.002, 10.785], [-8.858, -5.335, 11.473], [-8.856, -2.667, 11.482], [-2.956, 0.001, 11.474], [-2.955, -2.667, 11.482], [-8.852, -4.004, 12.693], [-8.857, -1.332, 12.719], [-2.954, 1.337, 12.686], [-2.96, -1.33, 12.696], [-10.708, -4.008, 12.712], [-4.802, -4.0, 12.724], [-4.808, 1.34, 12.706], [-4.81, -1.332, 12.719], [-7.001, -4.003, 12.716], [-7.008, -1.335, 12.728], [-7.005, -6.671, 12.701], [-1.105, -1.326, 12.712], [-5.899, -5.339, 12.479], [-5.905, -2.668, 12.476], [-5.907, 2.669, 12.469], [-5.911, 0.004, 12.482], [-8.84, -5.344, 13.774], [-8.861, -2.686, 13.781], [-2.973, 0.015, 13.772], [-2.948, -2.651, 13.783], [-10.513, -5.411, 15.925], [-13.95, -2.926, 15.822], [-11.506, -3.186, 15.942], [-11.934, -7.421, 15.934], [-15.389, -5.018, 15.82], [-12.909, -5.196, 15.931], [-13.383, -9.416, 16.017], [-16.908, -6.972, 15.987], [-14.407, -7.264, 15.88], [-14.926, -11.328, 15.862], [-18.348, -8.967, 15.978], [-15.952, -9.173, 16.019], [-11.66, -4.606, 18.021], [-9.196, -4.804, 17.943], [-12.668, -2.387, 18.001], [-13.145, -6.597, 17.987], [-10.652, -6.824, 17.982], [-14.129, -4.361, 17.942], [-14.613, -8.592, 18.021], [-12.144, -8.81, 18.051], [-15.576, -6.366, 17.975], [-16.093, -10.61, 18.013], [-13.645, -10.828, 18.018], [-17.079, -8.375, 18.057], [-12.836, -3.779, 20.087], [-10.376, -4.001, 20.087], [-7.916, -4.224, 20.087], [-14.312, -5.78, 20.087], [-11.852, -6.002, 20.087], [-9.392, -6.225, 20.087], [-15.789, -7.781, 20.087], [-13.328, -8.003, 20.087], [-10.868, -8.226, 20.087], [-17.265, -9.782, 20.087], [-14.805, -10.004, 20.087], [-12.344, -10.226, 20.087], [-10.54, -5.41, 22.143], [-13.984, -2.964, 22.143], [-11.524, -3.186, 22.143], [-12.016, -7.41, 22.143], [-15.461, -4.965, 22.143], [-13.0, -5.187, 22.143], [-13.492, -9.411, 22.143], [-16.937, -6.966, 22.143], [-14.477, -7.188, 22.143], [-14.969, -11.412, 22.143], [-18.413, -8.967, 22.143], [-15.953, -9.189, 22.143]]}, "structure_relaxed_by_DFT": {"cell_angstrom": [[-5.905, 2.668, 0.0], [-5.905, -8.004, 0.0], [0.0, 0.0, 27.643]], "elements": ["O", "O", "O", "O", "Si", "Si", "Si", "Si", "O", "O", "O", "O", "O", "O", "O", "O", "Si", "Si", "Si", "Si", "O", "O", "O", "O", "O", "O", "O", "O", "Si", "Si", "Si", "Si", "O", "O", "O", "O", "O", "O", "O", "O", "Si", "Si", "Si", "Si", "O", "O", "O", "O", "O", "O", "O", "O", "Si", "Si", "Si", "Si", "O", "O", "O", "O", "O", "O", "O", "O", "Si", "Si", "Si", "Si", "O", "O", "O", "O", "Cu", "Cu", "Cu", "Cu", "Cu", "Cu", "Cu", "Cu", "Cu", "Cu", "Cu", "Cu", "Cu", "Cu", "Cu", "Cu", "Cu", "Cu", "Cu", "Cu", "Cu", "Cu", "Cu", "Cu", "Cu", "Cu", "Cu", "Cu", "Cu", "Cu", "Cu", "Cu", "Cu", "Cu", "Cu", "Cu", "Cu", "Cu", "Cu", "Cu", "Cu", "Cu", "Cu", "Cu", "Cu", "Cu", "Cu", "Cu"], "positions_angstrom": [[-8.857, -5.339, 5.5], [-8.857, -2.671, 5.5], [-2.952, -0.003, 5.5], [-2.952, -2.671, 5.5], [-8.857, -4.005, 6.499], [-8.857, -1.337, 6.499], [-2.952, 1.331, 6.499], [-2.952, -1.337, 6.499], [-10.72, -4.004, 6.539], [-4.816, -4.004, 6.539], [-4.816, 1.332, 6.539], [-4.816, -1.336, 6.539], [-6.993, -4.004, 6.538], [-6.993, -1.336, 6.538], [-6.993, -6.672, 6.538], [-1.088, -1.336, 6.538], [-5.904, -5.338, 6.781], [-5.904, -2.67, 6.781], [-5.904, 2.666, 6.781], [-5.904, -0.002, 6.781], [-8.857, -5.337, 7.809], [-8.857, -2.669, 7.809], [-2.952, -0.001, 7.809], [-2.952, -2.669, 7.809], [-5.905, -5.336, 8.478], [-5.905, -2.668, 8.478], [-5.905, 2.667, 8.478], [-5.905, -0.001, 8.478], [-5.905, -4.002, 9.617], [-5.905, -1.334, 9.617], [-5.905, -6.67, 9.617], [-5.905, 1.334, 9.617], [-7.711, -4.002, 9.617], [-7.711, -1.334, 9.617], [-7.711, -6.67, 9.617], [-1.806, -1.334, 9.617], [-10.004, -4.002, 9.617], [-4.099, -4.002, 9.617], [-4.099, 1.334, 9.617], [-4.099, -1.334, 9.617], [-8.857, -5.336, 9.617], [-8.857, -2.668, 9.617], [-2.952, 0.0, 9.617], [-2.952, -2.668, 9.617], [-5.903, -5.334, 10.769], [-5.905, -2.668, 10.755], [-5.905, 2.668, 10.753], [-5.906, -0.002, 10.769], [-8.853, -5.335, 11.414], [-8.857, -2.667, 11.418], [-2.956, -0.0, 11.413], [-2.952, -2.668, 11.419], [-8.854, -4.003, 12.632], [-8.856, -1.333, 12.649], [-2.952, 1.335, 12.625], [-2.956, -1.332, 12.633], [-10.69, -4.013, 12.625], [-4.785, -3.991, 12.637], [-4.79, 1.344, 12.62], [-4.792, -1.341, 12.637], [-7.017, -3.994, 12.634], [-7.022, -1.344, 12.639], [-7.02, -6.678, 12.621], [-1.12, -1.322, 12.625], [-5.9, -5.338, 12.546], [-5.904, -2.668, 12.488], [-5.906, 2.669, 12.493], [-5.908, 0.003, 12.544], [-8.844, -5.344, 13.697], [-8.865, -2.682, 13.7], [-2.966, 0.012, 13.693], [-2.942, -2.654, 13.704], [-10.52, -5.4, 15.681], [-13.94, -2.919, 15.663], [-11.51, -3.176, 15.612], [-11.938, -7.417, 15.604], [-15.396, -5.006, 15.682], [-12.907, -5.191, 15.682], [-13.38, -9.411, 15.787], [-16.92, -6.961, 15.707], [-14.409, -7.253, 15.733], [-14.927, -11.326, 15.732], [-18.337, -8.961, 15.687], [-15.96, -9.167, 15.796], [-11.662, -4.598, 17.765], [-9.209, -4.819, 17.737], [-12.662, -2.384, 17.75], [-13.138, -6.599, 17.752], [-10.666, -6.828, 17.742], [-14.124, -4.372, 17.735], [-14.617, -8.611, 17.796], [-12.146, -8.803, 17.799], [-15.592, -6.382, 17.759], [-16.11, -10.614, 17.784], [-13.636, -10.835, 17.787], [-17.087, -8.37, 17.806], [-12.845, -3.793, 19.844], [-10.385, -4.015, 19.844], [-7.924, -4.238, 19.844], [-14.321, -5.794, 19.844], [-11.861, -6.016, 19.844], [-9.4, -6.239, 19.844], [-15.798, -7.795, 19.844], [-13.337, -8.017, 19.844], [-10.877, -8.24, 19.844], [-17.274, -9.796, 19.844], [-14.813, -10.018, 19.844], [-12.353, -10.24, 19.844], [-10.549, -5.423, 21.9], [-13.993, -2.978, 21.9], [-11.533, -3.2, 21.9], [-12.025, -7.424, 21.9], [-15.469, -4.979, 21.9], [-13.009, -5.201, 21.9], [-13.501, -9.425, 21.9], [-16.946, -6.98, 21.9], [-14.485, -7.202, 21.9], [-14.977, -11.426, 21.9], [-18.422, -8.981, 21.9], [-15.962, -9.203, 21.9]]}, "notes_on_the_results": {"warnings": ["The film lies on a thinner slab than the surface energy is for, and wasn't tried on a thicker one."]}, "run_times": ["search of a film's placings with PET-MAD (120 atoms): 78 s on 16 vCPUs (AMD EPYC).", "r²SCAN+rVV10 relaxation of a slab, 5 runs (48 to 120 atoms): 42 to 470 s each on 16 vCPUs (AMD EPYC, Intel Xeon).", "r²SCAN+rVV10 levels of a slab (120 atoms): 86 s on 16 vCPUs (AMD EPYC)."]}